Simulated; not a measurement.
{"formula": "C4H11NO4", "space_group": "Pca2_1", "property": "orbital make-up of the electronic states", "method": {"name": "r²SCAN+rVV10, with Löwdin's projections of the states", "program": "our DFT code", "known_error": "In our tests on 61 crystals, our DFT code and VASP agreed within 0.05 eV on a centre and 1 point on a share nine times in ten, but another choice of orbitals often changes a share by 10 to 60% of itself, and typically moves a centre by 0.1 eV, or by 0.3 for an early metal's d and 0.7 for a metal's p."}, "notes": ["Our DFT code projects the states on free atoms' orbitals, made orthogonal by Löwdin's method, and our own script averages over energy, so counts and shares are approximate.", "A shell's centre is the mean energy of the middle 80% of its filled states, over all its element's atoms, and its marks are the means around their 10% and 90% points. Its count includes its share of the bonds, so a formally empty shell has one too.", "Energies are from the valence-band top, and states are counted down to −12 eV. A shell may have gaps between its marks, so its centre is a mean and needn't be a level. Weight in a distant band can pull a mark far out, and the centre too.", "The shares of the highest filled and the lowest empty state are means over any states that are degenerate with them. Those within 0.3 eV can differ, since a flatter band nearby can outweigh that state.", "The rest of the states lies in shells that aren't named, such as most elements' outer s, or in no orbital, as between the atoms.", "The remaining notes are on the crystal's structure and ground state.", "In a crystal of molecules, the gap in r²SCAN+rVV10 was typically 35 to 45% narrower than by G₀W₀ in our tests."], "caution": "Some of these results are doubtful; see the notes after them.", "structure": {"cell": {"a": 10.162, "b": 5.463, "c": 11.269}, "sites": [["C", "4a", 0.0588, 0.0429, 0], ["C", "4a", 0.1395, 0.2241, 0.0722], ["C", "4a", 0.1509, 0.2912, 0.6766], ["C", "4a", 0.2255, 0.9181, 0.2133], ["H", "4a", 0.0189, 0.6881, 0.8821], ["H", "4a", 0.0657, 0.1957, 0.7123], ["H", "4a", 0.0825, 0.2998, 0.1456], ["H", "4a", 0.1226, 0.6334, 0.4245], ["H", "4a", 0.1205, 0.4191, 0.6078], ["H", "4a", 0.171, 0.3725, 0.0136], ["H", "4a", 0.1652, 0.7777, 0.1721], ["H", "4a", 0.1735, 0.0062, 0.2863], ["H", "4a", 0.1894, 0.0223, 0.5545], ["H", "4a", 0.2025, 0.3832, 0.7485], ["H", "4a", 0.1835, 0.8383, 0.746], ["O", "4a", 0.0305, 0.4157, 0.3239], ["O", "4a", 0.0583, 0.8954, 0.4773], ["O", "4a", 0.1135, 0.8485, 0.9683], ["O", "4a", 0.1488, 0.4744, 0.39], ["N", "4a", 0.2409, 0.1072, 0.623]], "relaxed_in": "r²SCAN+rVV10", "starting_structure": "a measured one from the Crystallography Open Database"}, "values": {"filled_shells": {"C 2p": {"electrons_per_atom": 2.7, "centre_eV": -5.08, "lower_mark_eV": -8.0, "upper_mark_eV": -3.1}, "H 1s": {"electrons_per_atom": 0.6, "centre_eV": -5.38, "lower_mark_eV": -9.8, "upper_mark_eV": -3.4}, "O 2p": {"electrons_per_atom": 4.6, "centre_eV": -3.0, "lower_mark_eV": -7.0, "upper_mark_eV": -0.3}, "N 2p": {"electrons_per_atom": 3.0, "centre_eV": -6.56, "lower_mark_eV": -10.1, "upper_mark_eV": -3.4}}, "shares_within_0.3_eV_of_the_valence_band_top_percent": {"O 2p": 92, "C 2p": 4, "H 1s": 1, "the rest": 2}, "shares_within_0.3_eV_of_the_conduction_band_bottom_percent": {"O 2p": 40, "C 2p": 34, "H 1s": 12, "N 2p": 1, "the rest": 13}, "shares_of_the_highest_filled_state_percent": {"O 2p": 94, "C 2p": 4, "the rest": 2}, "shares_of_the_lowest_empty_state_percent": {"O 2p": 41, "C 2p": 31, "H 1s": 14, "the rest": 14}}, "ground_state": {"method": "r²SCAN+rVV10", "program": "our DFT code", "energy_above_hull_meV_per_atom": 275, "magnetic_order": "none"}, "notes_on_the_results": {"notes": ["What a shell has below the lowest energy that is counted, as in the 2s bands of N, O and F, is left out, so its count can be short. That limit may run through a band here, so the marks and centres of N 2p may depend on it.", "The remaining notes are on the crystal's structure and ground state.", "Its volume ends 8% smaller than in the measured structure from which it began. The calculation leaves out thermal and zero-point expansion."]}, "run_times": {"this_property": ["Our DFT code, r²SCAN+rVV10 single point with density of states (80 atoms, 45 k-points, 300-point k-mesh for the density of states): 6.4 min on 16 vCPUs (Intel Xeon)."]}}